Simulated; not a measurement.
{"formula": "Y(NH3)Br3", "space_group": "P-1", "property": "band gap", "method": {"name": "HSE06, without phonons or spin–orbit coupling, but for the values that name the coupling", "program": "dft"}, "notes": ["HSE06's band edges were sought on its k-mesh, at points where the ground state's bands lie at or near their edges, and where its own levels pointed to a narrower gap. So a place that symmetry doesn't fix is usually taken from those bands, and is only rough.", "Coordinates of k are in the reciprocal axes of the conventional cell."], "values": {"band_gap_eV": 5.02, "gap_type": "direct", "valence_top_at": "near k = (0, 0.13, 0.13)", "conduction_bottom_at": "near k = (0, 0.13, 0.13)", "least_direct_gap_eV": 5.02, "band_gap_with_spin_orbit_eV": 4.93}, "structure": {"cell": {"a": 7.545, "b": 9.788, "c": 9.778, "alpha": 73.03, "beta": 78.57, "gamma": 77.18}, "sites": [["Y", "2i", 0.0765, 0.2, 0.4446], ["Y", "2i", 0.4034, 0.305, 0.0484], ["N", "2i", 0.2841, 0.2875, 0.5434], ["N", "2i", 0.2949, 0.8004, 0.0481], ["H", "2i", 0.1903, 0.7752, 0.0134], ["H", "2i", 0.2724, 0.3981, 0.5104], ["H", "2i", 0.2646, 0.2614, 0.654], ["H", "2i", 0.271, 0.7672, 0.1586], ["H", "2i", 0.2741, 0.9113, 0.0222], ["H", "2i", 0.4189, 0.2479, 0.5144], ["Br", "2i", 0.086, 0.4372, 0.2025], ["Br", "2i", 0.0977, 0.9537, 0.6796], ["Br", "2i", 0.2399, 0.6682, 0.4291], ["Br", "2i", 0.2171, 0.181, 0.9217], ["Br", "2i", 0.4086, 0.071, 0.2957], ["Br", "2i", 0.4049, 0.5567, 0.8214]], "relaxed_in": "r²SCAN+rVV10", "starting_structure": "a guess, made by putting other elements into another crystal's structure, and relaxing or resizing it with learned potentials"}, "ground_state": {"method": "r²SCAN+rVV10", "program": "dft", "energy_above_hull_meV_per_atom": 2, "band_gap_eV": 4.26, "magnetic_order": "none"}, "notes_on_the_results": {"notes": ["The valence bands are as high at Γ, to within 0.01 eV.", "The gap with spin–orbit coupling is HSE06's, less the 0.09 eV that the coupling takes from the gap in r²SCAN on this structure."], "on_the_method": {"known_error": "In our tests on ten ionic halides to which it gave 4 to 6 eV, HSE06 was 1.1 to 2.6 eV narrower than the measured band gap."}}, "run_times": {"this_property": ["HSE06 single point with band energies (32 atoms, 8 k-points, bands at 6 k-points): 39 s on 32 vCPUs (Intel Xeon).", "r²SCAN single point, 2 runs (32 atoms): 5 s (18 k-points) and 10 s (64 k-points) on 16 vCPUs (AMD EPYC).", "r²SCAN single point with band energies, 2 runs (32 atoms, 18 k-points): 20 s (bands at 23 k-points) and 22 s (bands at 95 k-points) on 16 vCPUs (Intel Xeon).", "r²SCAN+SOC single point with band energies (32 atoms, 18 k-points, with a search for the band edges over many further k-points): 43 s on 16 vCPUs (Intel Xeon).", "Together these used 47 vCPU-minutes.", "Of these, the runs added for a study of the band edges with spin–orbit coupling (methods run: r²SCAN, r²SCAN+SOC) used 27 vCPU-minutes.", "A calculation may also rest on runs that weren't added for it."]}}